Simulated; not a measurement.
{"formula": "Bi2Sn4Se7", "space_group": "C2/m", "property": "Bader charges", "method": {"name": "r²SCAN+rVV10, with Bader's analysis of the density", "program": "our DFT code", "known_error": "In our tests on over 100 crystals, our DFT code's and VASP's mean charges of an element differed by 0.01 e in the median, and by about 0.3 e at most, in perchlorates, where our DFT code's match a calculation with all the electrons."}, "notes": ["Sites are numbered by element in the order of the structure's list, and are given only where an element's atoms differ by 0.05 e or more.", "A Bader charge is not an oxidation state: in a salt it's usually smaller, and in an alloy it also counts how the atoms share the space.", "Our own script averages the atoms' charges, and gives any maximum of the density on a bond between two like atoms of a non-metal or metalloid to those atoms.", "Electrons between the atoms, as in an electride, count as an atom's unless the density has a maximum there.", "The values leave out spin–orbit coupling."], "caution": "The crystal's structure or ground state is in some doubt; see the notes after the results.", "structure": {"cell": {"a": 13.391, "b": 5.937, "c": 9.414, "beta": 98.72}, "sites": [["Bi", "4i", 0.2109, 0, 0.1452], ["Sn", "4i", 0.0744, 0, 0.7337], ["Sn", "4i", 0.3586, 0, 0.5577], ["Se", "2a", 0, 0, 0], ["Se", "4i", 0.1475, 0, 0.4314], ["Se", "4i", 0.2819, 0, 0.8661], ["Se", "4i", 0.4202, 0, 0.2858]], "relaxed_in": "r²SCAN+rVV10", "starting_structure": "a calculated one from the Materials Project"}, "values": {"mean_charges_e": {"Bi": 1.09, "Sn": 0.93, "Se": -0.84}, "charges_of_unlike_sites_e": {"Se1": -0.85, "Se2": -0.88, "Se3": -0.81, "Se4": -0.84}, "mean_basin_volumes_Å3": {"Bi": 24.3, "Sn": 23.6, "Se": 32.3}}, "ground_state": {"method": "r²SCAN+rVV10", "program": "our DFT code", "energy_above_hull_meV_per_atom": 58, "magnetic_order": "none"}, "notes_on_the_results": {"notes": ["The remaining notes are on the crystal's structure and ground state.", "The ground state's bands, in r²SCAN+rVV10, touch or overlap only slightly, and that functional can close a real gap."]}, "run_times": {"this_property": ["Our DFT code, r²SCAN+rVV10 single point with Bader charges (13 atoms, 240 k-points): 22 s on 16 vCPUs (AMD EPYC)."]}}